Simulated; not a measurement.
{"guest": "Zr", "face": "Ti₅Si₃(0001)", "about": "Zr in place of Ti, from the face inwards. That bears on whether it gathers at the face of a growing film of Ti5Si3, or is buried in it. The face was cut from the crystal with a = 7.44, c = 5.10 Å, with Si and Ti outermost. In r²SCAN+rVV10 a thinner clean slab has a lower magnetic state, which isn't used.", "method": "Plane-wave PAW DFT in VASP 6.6.1, with its usual datasets at 450 eV. rev-vdW-DF2 made the structures, from the proposals of the learned potential PET-MAD. RPBE, BEEF-vdW and r²SCAN+rVV10 are single points on those, with all lengths scaled to each one's own lattice. The face is an ideal one, in a small cell with no other defect, and energies are electronic unless they say otherwise. The slab is Ti28Si18, 12.8 Å thick with its lowest 16 atoms held, in a cell of 0.48 nm² by 26.3 Å. Its k-mesh is 3×3 for structures and 5×5 for energies, which are extrapolated from a Gaussian smearing of 0.2 eV, and have a dipole correction. The slab's runs have no spin, and each state was tested for a magnet from one start in rev-vdW-DF2. Against rev-vdW-DF2's, lengths are +1.1% in RPBE, +0.2% in BEEF-vdW, +0.0% in r²SCAN+rVV10. The guest is counted from solid Zr, and the atom that it replaces from solid Ti, which needn't be in equilibrium with this compound.", "search": "One Ti atom was replaced in each of 4 of its planes, which belong to 2 unlike sublattices. Energies are compared within each. At each site, PET-MAD relaxed 32 starts up to 1.5 Å off the site, and DFT the lowest one or two that stayed within 2.4 Å of it and left the other atoms on theirs. Any structure in which whole planes of the film had slid was set aside, even if lower, since these values are for the unfaulted film. The guest may be lower between the atoms, on top of the face, or where a neighbour has filled the site, none of which is sought here, and nor is any barrier.", "known_errors": ["Our check against measurements, mostly quoted ones, had only lone atoms in pure metals, with no halogen and only two on a lattice site. It added the interstitials' zero-point energies. For the deepest H's energy against the enthalpy of solution in the bulk, in 14 cases (H), rev-vdW-DF2 was off by a mean 0.11 eV (24% of their mean size), and by 21% in the changes between them, which met our mark. The first figure is 42% in RPBE, 52% in BEEF-vdW and 23% in r²SCAN+rVV10. For the face's state against the deepest, beside the enthalpy of segregation, in 15 cases (C, S, Si and H), rev-vdW-DF2 was off by a mean 0.29 eV (23% of their mean size), and by 56% in the changes between them, which missed our mark. The first figure is 25% in RPBE, 25% in BEEF-vdW and 30% in r²SCAN+rVV10. Those on a lattice site were off by 0.70 eV (50%) and 0.75 eV (79%), against measurements that we had marked beforehand as weak.", "In random samples, the differences between a case's states and tops moved by a mean 0.01 eV (1% of their mean size) and at most 0.10 eV, in 174 cases, with two more k-points each way in rev-vdW-DF2. Lone atoms' formation energies then moved by a mean 0.01 eV (1% of their mean size) and at most 0.14 eV, in 171 cases. The Bader charges' grid wasn't tested.", "Our DFT code, a second code with its own datasets, differed on the energies between states and tops by a mean 0.02 eV (1% of their mean size) and at most 0.14 eV, in 122 cases, and in r²SCAN+rVV10 by a mean 0.02 eV (1% of their mean size) and at most 0.15 eV, in 122 cases. It didn't repeat the formation energies.", "On lattice sites, a larger slab moved those differences in rev-vdW-DF2 by a mean 0.11 eV (13% of their mean size) and at most 0.53 eV, in 18 cases, and the formation energies by a mean 0.09 eV (5% of their mean size) and at most 0.59 eV, in 20 cases.", "Between the atoms, a larger slab moved those differences in rev-vdW-DF2 by a mean 0.08 eV (4% of their mean size) and at most 0.37 eV, in 9 cases, and the formation energies by a mean 0.05 eV (4% of their mean size) and at most 0.20 eV, in 9 cases.", "With three times the starts, on the same potential, 1 of 119 states and 1 of 15 tops were new or over 0.05 eV lower."], "sites": [{"site_under_the_outermost_atoms_Å": 0.2, "sublattice": "A", "the_guest_lies": "in the site", "formation_energy_eV": {"rev-vdW-DF2": -0.1, "RPBE": -0.12, "BEEF-vdW": -0.09, "r²SCAN+rVV10": -0.13, "range": "0.04 eV, 36% of their mean size", "signs": "agree"}, "energy_over_that_at_5.1_Å_eV": {"rev-vdW-DF2": 0.01, "RPBE": -0.01, "BEEF-vdW": 0.02, "r²SCAN+rVV10": -0.03, "range": "0.05 eV, of values near zero", "signs": "too near zero to tell"}, "in_rev-vdW-DF2": {"move_off_the_site_Å": 0.19, "height_over_the_clean_face's_outermost_atoms_Å": 0.0, "nearest_neighbours_Å": {"Si": [2.62, 2.62, 2.78, 2.79], "Ti": [3.03, 3.03, 3.2, 3.2, 3.23, 3.23]}, "bader_charge_e": 1.01, "largest_move_of_a_film_atom_Å": 0.11, "it_and_its_neighbours_Å": "Zr 0.00 0.00 0.00; Si -0.42 2.59 -0.04; Si -0.42 -2.59 -0.04; Si 2.78 0.00 0.04; Si 1.06 0.00 -2.58; Ti 1.86 -2.10 -1.15; Ti 1.86 2.10 -1.15; Ti -0.96 1.60 -2.61; Ti -0.96 -1.60 -2.61; Ti -2.77 -1.65 -0.21; Ti -2.78 1.65 -0.21"}}, {"site_under_the_outermost_atoms_Å": 1.1, "sublattice": "B", "the_guest_lies": "in the site", "formation_energy_eV": {"rev-vdW-DF2": 0.28, "RPBE": 0.25, "BEEF-vdW": 0.3, "r²SCAN+rVV10": 0.31, "range": "0.06 eV, 21% of their mean size", "signs": "agree"}, "energy_over_that_at_3.8_Å_eV": {"rev-vdW-DF2": -0.41, "RPBE": -0.38, "BEEF-vdW": -0.41, "r²SCAN+rVV10": -0.43, "range": "0.05 eV, 12% of their mean size", "signs": "agree"}, "in_rev-vdW-DF2": {"move_off_the_site_Å": 0.08, "height_over_the_clean_face's_outermost_atoms_Å": -1.05, "nearest_neighbours_Å": {"Si": [2.66, 2.66, 2.66, 2.78, 2.79, 2.79], "Ti": [2.83, 2.96, 2.96, 2.96, 3.23, 3.23, 3.23]}, "bader_charge_e": 1.11, "largest_move_of_a_film_atom_Å": 0.14, "it_and_its_neighbours_Å": "Zr 0.00 0.00 -1.05; Si 0.88 2.23 0.11; Si -2.37 -0.35 0.11; Si 1.49 -1.88 0.11; Si -0.80 2.17 -2.60; Si 2.28 -0.39 -2.60; Si -1.48 -1.78 -2.60; Ti 0.00 0.00 -3.87; Ti 2.78 0.55 -0.18; Ti -1.86 2.13 -0.18; Ti -0.91 -2.68 -0.18; Ti 1.88 2.14 -2.57; Ti -2.80 0.55 -2.57; Ti 0.92 -2.70 -2.57"}}, {"site_under_the_outermost_atoms_Å": 3.8, "sublattice": "B", "the_guest_lies": "in the site", "formation_energy_eV": {"rev-vdW-DF2": 0.68, "RPBE": 0.62, "BEEF-vdW": 0.71, "r²SCAN+rVV10": 0.74, "range": "0.12 eV, 17% of their mean size", "signs": "agree"}, "in_rev-vdW-DF2": {"move_off_the_site_Å": 0.05, "height_over_the_clean_face's_outermost_atoms_Å": -3.8, "nearest_neighbours_Å": {"Ti": [2.63, 2.78, 3.12, 3.12, 3.12, 3.12, 3.12, 3.12], "Si": [2.68, 2.68, 2.69, 2.7, 2.7, 2.7]}, "bader_charge_e": 0.95, "largest_move_of_a_film_atom_Å": 0.12, "it_and_its_neighbours_Å": "Zr 0.00 0.00 -3.80; Ti 0.00 0.00 -6.43; Si -0.79 2.20 -2.47; Si 2.30 -0.41 -2.47; Si -1.51 -1.79 -2.48; Si 0.82 2.18 -5.16; Si 1.48 -1.80 -5.16; Si -2.30 -0.38 -5.16; Ti 0.00 0.00 -1.02; Ti 1.88 2.14 -2.54; Ti 0.91 -2.70 -2.54; Ti -2.79 0.56 -2.54; Ti 2.79 0.55 -5.09; Ti -1.87 2.14 -5.09; Ti -0.92 -2.69 -5.09"}}, {"site_under_the_outermost_atoms_Å": 5.1, "sublattice": "A", "the_guest_lies": "in the site", "formation_energy_eV": {"rev-vdW-DF2": -0.11, "RPBE": -0.11, "BEEF-vdW": -0.11, "r²SCAN+rVV10": -0.1, "range": "0.01 eV, 9% of their mean size", "signs": "agree"}, "in_rev-vdW-DF2": {"move_off_the_site_Å": 0.08, "height_over_the_clean_face's_outermost_atoms_Å": -5.09, "nearest_neighbours_Å": {"Si": [2.62, 2.62, 2.78, 2.86, 2.86], "Ti": [3.15, 3.15, 3.15, 3.15, 3.15, 3.15, 3.17, 3.17, 3.18, 3.18]}, "bader_charge_e": 0.93, "largest_move_of_a_film_atom_Å": 0.1, "it_and_its_neighbours_Å": "Zr 0.00 0.00 -5.09; Si -0.32 -2.60 -5.10; Si -0.32 2.60 -5.10; Si 2.78 0.00 -5.12; Si 1.15 0.00 -7.71; Si 1.18 0.00 -2.49; Ti -2.70 -1.62 -5.10; Ti -2.70 1.62 -5.10; Ti -0.85 1.61 -2.52; Ti -0.85 -1.61 -2.52; Ti 1.94 2.13 -3.82; Ti 1.94 -2.13 -3.82; Ti 1.94 -2.14 -6.40; Ti 1.94 2.14 -6.40; Ti -0.85 -1.61 -7.69; Ti -0.85 1.61 -7.69"}}], "run_times": ["rev-vdW-DF2 single points on a crystal at several volumes in VASP, 3 runs (2 to 16 atoms): 289 to 1,258 s each on 16 vCPUs (AMD EPYC, Intel Xeon).", "RPBE single points on a crystal at several volumes in VASP, 3 runs (2 to 16 atoms): 52 to 595 s each on 16 vCPUs (AMD EPYC, Intel Xeon).", "BEEF-vdW single points on a crystal at several volumes in VASP, 3 runs (2 to 16 atoms): 356 to 1,285 s each on 16 vCPUs (AMD EPYC, Intel Xeon).", "r²SCAN+rVV10 single points on a crystal at several volumes in VASP, 3 runs (2 to 16 atoms): 160 to 1,272 s each on 16 vCPUs (AMD EPYC, Intel Xeon).", "a search with the learned potential PET-MAD, 5 runs (46 atoms): 36 to 63 s each on 16 vCPUs (AMD EPYC).", "rev-vdW-DF2 relaxation of a slab in VASP, with the learned potential PET-MAD choosing the steps, 6 runs (46 atoms): 731 to 1,821 s each on 16 vCPUs (AMD EPYC).", "rev-vdW-DF2 single point on a slab in VASP, with Bader's charges by critic2, 5 runs (46 atoms): 753 to 1,202 s each on 16 vCPUs (AMD EPYC, Intel Xeon).", "RPBE, BEEF-vdW and r²SCAN+rVV10 single points on a slab in VASP, 5 runs (46 atoms): 3,816 to 4,991 s each on 16 vCPUs (AMD EPYC, Intel Xeon).", "rev-vdW-DF2 test for spin in VASP, 5 runs (46 atoms): 4,520 to 6,905 s each on 16 vCPUs (AMD EPYC, Intel Xeon)."]}